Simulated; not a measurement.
{"formula": "Ca6MoO8", "space_group": "I4/mmm", "property": "orbital make-up of the electronic states", "method": {"name": "r²SCAN+U (U = 2.7 eV on Mo), with Löwdin's projections of the states", "program": "our DFT code", "known_error": "In our tests on eleven compounds of Cr to Ni, VASP's U, which acts on other orbitals than our DFT code's, gave the d states 1 to 9 points more of the valence edge, in one made the lowest empty state another band's, and moved the d states' centre up by up to 0.4 eV and the anion's p down by up to 0.6 in the five where those were compared, while another choice of orbitals often changes a share by 10 to 60% of itself."}, "notes": ["Our DFT code projects the states on free atoms' orbitals, made orthogonal by Löwdin's method, and our own script averages over energy, so counts and shares are approximate.", "A shell's centre is the mean energy of the middle 80% of its filled states, over all its element's atoms, and its marks are the means around their 10% and 90% points. Its count includes its share of the bonds, so a formally empty shell has one too.", "What a shell has below the lowest energy that is counted, as in the 2s bands of N, O and F, is left out, so its count can be short.", "Energies are from the valence-band top, and states are counted down to −12 eV. A shell may have gaps between its marks, so its centre is a mean and needn't be a level. Weight in a distant band can pull a mark far out, and the centre too.", "The U lowers the filled states of the shell that it acts on and raises the empty ones, so these figures depend on its size.", "The shares of the highest filled and the lowest empty state are means over any states that are degenerate with them. Those within 0.3 eV can differ, since a flatter band nearby can outweigh that state.", "The rest of the states lies in shells that aren't named, such as most elements' outer s, or in no orbital, as between the atoms. Most metals' empty p shells aren't projected on, so their neighbours' counts and shares take in part of that weight.", "The empty d shell of Ca is projected on for the shares, and not for the counts.", "The d shell of Ca is wide enough to take in part of the neighbours' states, so its weight in the filled states can be too high.", "The remaining notes are on the crystal's structure and ground state.", "The gap in r²SCAN+U may be too narrow, but a U on Mo or W can also open a gap in a crystal that is really a metal.", "r²SCAN+U can choose the wrong magnetic order, or give one to a crystal that really has none.", "With a U, an order of the d orbitals can distort a crystal far more than it really does."], "caution": "The crystal's structure or ground state is in some doubt; see the notes after the results.", "values": {"filled_shells": {"Mo 4d": {"electrons_per_atom": 3.8, "centre_eV": -3.6, "lower_mark_eV": -5.3, "upper_mark_eV": 0.0}, "O 2p": {"electrons_per_atom": 5.3, "centre_eV": -3.01, "lower_mark_eV": -4.4, "upper_mark_eV": -2.1}}, "shares_within_0.3_eV_of_the_valence_band_top_percent": {"Mo 4d": 50, "O 2p": 43, "Ca 3d": 3, "the rest": 4}, "shares_within_0.3_eV_of_the_conduction_band_bottom_percent": {"Mo 4d": 68, "O 2p": 22, "Ca 3d": 6, "the rest": 4}, "shares_of_the_highest_filled_state_percent": {"Mo 4d": 50, "O 2p": 44, "Ca 3d": 3, "the rest": 3}, "shares_of_the_lowest_empty_state_percent": {"Mo 4d": 66, "O 2p": 18, "Ca 3d": 11, "the rest": 5}}, "structure": {"cell": {"a": 6.682, "c": 9.524}, "sites": [["Ca", "4c", 0, 0.5, 0], ["Ca", "8f", 0.25, 0.25, 0.25], ["Mo", "2a", 0, 0, 0], ["O", "4d", 0, 0.5, 0.25], ["O", "4e", 0, 0, 0.225], ["O", "8h", 0.2166, 0.2166, 0]], "relaxed_in": "r²SCAN+U (U = 2.7 eV on Mo)", "starting_structure": "a calculated one from the Alexandria database"}, "ground_state": {"method": "r²SCAN+U", "program": "our DFT code", "energy_above_hull_meV_per_atom": 9, "magnetic_order": "antiferromagnetic"}, "notes_on_the_results": {"notes": ["The remaining notes are on the crystal's structure and ground state.", "The crystal's structure is within 0.1 Å of space group Fm-3m.", "The crystal's relaxation began in space group Fm-3m with 15 atoms in the primitive cell, and didn't keep that symmetry.", "The electrons with a U may settle in several states, and this is the lowest that a search found in this cell."]}, "run_times": {"this_property": ["Our DFT code, r²SCAN+U single point with density of states, 2 runs (30 atoms, 48 k-points, 486-point k-mesh for the density of states, spin-polarised): 38 to 44 s each on 16 vCPUs (AMD EPYC).", "Of these, the runs added for the analysis of the shells (methods run: r²SCAN+U) used 10 vCPU-minutes.", "Of these, the runs added for the analysis of the band edges (methods run: r²SCAN+U) used 12 vCPU-minutes.", "A calculation may also rest on runs that weren't added for it."]}}